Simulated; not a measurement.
{"material": "amorphous As₄₅S₅₅", "nominal_atomic_percent": {"As": 45.0, "S": 55.0}, "how_its_cells_were_made": "A learned potential (a NEP) cooled 6 melts of about 100 atoms (starting temperature 1200 K) at 0.7 K/ps, under 0.3 GPa, and another, PET-MAD, annealed them. VASP, in r²SCAN+rVV10 without spin, then relaxed each glass's atoms and volume at 0 K. The melts were cooled under a load, which was chosen to bring six trial glasses near their measured densities. So fast a quench leaves more disorder than a real glass has, and the composition may really crystallise or unmix.", "cell": "Number 3 of 6. One cell's values scatter about the glass's.", "atoms_in_the_cell": {"As": 44, "S": 54}, "structure": {"method": "A learned potential's quench, last relaxed in r²SCAN+rVV10 by our DFT code.", "cubic_cell_side_angstrom": 13.809, "positions_angstrom": {"As": [[5.53, 2.41, 7.32], [3.13, 5.66, 1.05], [5.9, 3.82, 12.6], [9.85, 10.44, 2.49], [8.93, 2.13, 12.36], [2.99, 10.99, 5.11], [0.59, 0.11, 13.0], [8.04, 13.65, 7.05], [8.64, 12.14, 8.98], [12.57, 11.59, 10.08], [7.62, 9.47, 13.52], [3.4, 4.16, 4.27], [9.3, 7.32, 4.18], [10.53, 4.33, 2.38], [8.19, 0.08, 13.74], [4.72, 12.61, 9.61], [2.05, 3.33, 7.75], [13.6, 9.89, 5.53], [1.67, 6.18, 10.2], [13.68, 7.07, 1.07], [7.77, 8.52, 7.79], [9.11, 0.08, 3.42], [12.89, 3.67, 1.66], [2.96, 12.63, 1.94], [0.48, 10.45, 11.51], [4.97, 1.09, 3.82], [13.04, 5.44, 4.87], [4.1, 1.5, 0.12], [3.87, 2.34, 9.26], [12.75, 8.09, 12.81], [0.79, 0.39, 6.08], [6.16, 6.12, 5.44], [12.39, 3.13, 5.81], [5.11, 8.5, 1.44], [4.72, 6.39, 10.92], [11.31, 9.68, 9.14], [8.92, 4.88, 6.7], [9.37, 1.88, 9.32], [1.13, 8.02, 4.47], [4.6, 9.76, 8.09], [12.48, 2.77, 11.54], [11.17, 13.63, 2.0], [0.47, 12.0, 8.33], [9.73, 7.6, 11.41]], "S": [[8.19, 11.85, 3.23], [4.34, 4.97, 6.17], [10.89, 6.55, 2.74], [7.01, 6.02, 7.57], [5.42, 11.83, 7.58], [0.47, 1.73, 7.88], [3.06, 0.26, 9.0], [5.21, 3.26, 3.19], [0.45, 4.74, 3.08], [9.93, 9.81, 10.93], [13.05, 10.26, 13.4], [7.37, 8.59, 1.8], [4.14, 1.21, 5.95], [6.81, 9.2, 6.02], [7.71, 4.46, 4.86], [2.83, 0.83, 3.01], [7.98, 3.87, 13.46], [6.23, 4.64, 10.5], [9.75, 1.29, 7.14], [10.64, 7.67, 13.47], [5.15, 6.44, 0.4], [11.31, 3.11, 9.67], [4.57, 13.12, 0.4], [4.36, 11.52, 3.3], [1.0, 6.31, 6.01], [10.35, 9.31, 4.41], [2.04, 7.57, 0.49], [9.81, 13.64, 10.24], [10.96, 2.41, 13.24], [7.65, 7.55, 12.27], [6.29, 9.02, 9.45], [3.53, 6.65, 8.97], [5.37, 9.77, 13.38], [11.72, 11.66, 2.91], [13.23, 0.67, 11.13], [5.62, 1.59, 12.19], [6.6, 0.8, 8.55], [2.2, 1.67, 12.61], [13.36, 5.12, 13.77], [8.04, 1.28, 1.87], [0.99, 11.23, 4.09], [0.98, 9.94, 7.42], [10.57, 3.26, 4.4], [1.76, 12.23, 12.03], [3.56, 6.17, 3.26], [2.99, 5.11, 11.72], [10.2, 6.69, 6.21], [12.86, 12.9, 6.81], [3.39, 10.72, 9.79], [10.15, 12.79, 0.17], [3.21, 8.72, 5.03], [13.55, 1.7, 4.52], [0.66, 4.48, 9.16], [10.17, 11.04, 7.69]]}}, "density": {"method": "The volume that VASP's r²SCAN+rVV10 gave after the learned potential's quench.", "known_error": "It was about 4% under the measured density in 32 chalcogenide glasses and films.", "g_per_cm3": 3.17}, "thermal_conductivity": {"method": "Calculated by the harmonic theory of Allen and Feldman, in r²SCAN+rVV10 without spin, by our plane-wave PAW DFT code. That relaxed the cell's atoms again at its volume, to 0.003 eV/Å, and found its force constants by perturbation theory, at 300 eV and Γ. They were interpolated to 4×4×4 wavevectors, with the long-ranged forces of the Born charges. A mode's diffusivity sums its couplings to the others by the heat flux, and we gave that sum's delta function a Gaussian's standard deviation of 0.57 meV, which is four spacings of the lower half of the modes. The modes have Bose–Einstein statistics, and the structure is frozen at every temperature. Anharmonicity, the long free paths of sound waves, any electrons' heat and a film's interfaces are left out.", "known_error": "It usually reads low, and it failed its check on changes. For about 35 chalcogenide glasses and films at room temperature, it gave a median of about 0.75 of the measured value, and 0.6 to 1.15 for eight in ten. Most bulk selenides read about 0.7, as did Ge₂Sb₂Te₅, the best-measured film, while one laboratory's films and two Te-rich glasses mostly read high. It followed the changes among bulk Ge–Ga–Se glasses, but among like tellurides it did worse than assuming none. Other temperatures are unchecked, and many such glasses soften or crystallise below 600 K.", "cautions": ["Some of these results are doubtful; see the notes after them."], "at_300_k_w_per_m_k": 0.188, "along_x_y_and_z_at_300_k_w_per_m_k": [0.199, 0.202, 0.165], "by_temperature_w_per_m_k": {"100 K": 0.151, "150 K": 0.169, "200 K": 0.179, "250 K": 0.185, "300 K": 0.188, "400 K": 0.192, "500 K": 0.194, "600 K": 0.195}, "notes_on_the_results": {"cautions": ["In this cell, some interpolated modes away from Γ are imaginary, and are left out."]}}, "dielectric_response": {"method": "Perturbation theory in r²SCAN+rVV10 by our DFT code, on one shifted k-point, with the ions' part from the harmonic modes at Γ. One soft mode can dominate that part in a cell.", "known_error": "These weren't checked against measurements, and defect levels in a quenched cell's gap can inflate them. In 99 chalcogenide cells the electronic constant was a median 6% above that of a method in VASP, and the static one 9%.", "electronic_dielectric_constant": 6.35, "static_dielectric_constant": 9.29, "mean_born_charges_e": {"As": 1.61, "S": -1.31}}, "run_times": ["r²SCAN+rVV10 relaxation, perturbation theory with a field and Allen–Feldman sums in our DFT code (98 atoms): 615 s on 16 vCPUs (AMD EPYC)."]}